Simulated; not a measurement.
{"series": "on several surfaces: first WCl₅ binds at X–H and loses Cl as HCl; and in this step the grafted group loses Cl as HCl to another X–H", "what_changes": "the surface", "about": "These values are gathered from the members' own records, and the series may have further members that aren't given here. A pair of members is compared in the methods that have both. The methods disagree on it if two put it in opposite orders, each by more than any stated margin, and it's otherwise too close to tell if one is within that margin. Signs are counted likewise. A percentage is null where the mean size is within the margin. Agreement between methods doesn't show that they're right.", "quantities": [{"quantity": "the barrier from the lowest earlier minimum on the surface to the saddle, in eV", "methods_and_checks": [{"for": ["amorphous InGaZnO₄ with 6.9 OH per nm²", "hydroxylated α-Al₂O₃(0001), with 15.3 bridging OH per nm²"], "about": "Plane-wave PAW DFT on slabs in the DFT code, with no zero-point terms. A learned potential proposed the structures, r²SCAN+rVV10 converged them, and any other method is a single point on those. This sort of step missed our check against measurements. Against 4 measured apparent activation energies, of silanes with silica's OH and of water with Al–CH₃, with zero-point terms added, r²SCAN+rVV10 was off by 0.27 eV on average (31% of their mean size), and too low in 2. On the same structures the error was 0.26 eV (30%) in HSE06-D3(BJ), 0.28 eV (33%) in rev-vdW-DF2, 0.48 eV (56%) in RPBE. Of 5 differences over 0.3 eV between those cases, r²SCAN+rVV10 had the right sign in 3, and was off by 0.45 eV (55%) on average. One reference was measured in supercritical CO₂, and one is our slope through two measured rates. No barrier of a metal precursor, or on a nitride, was checked. As a rough test of energies, one molecule's ligand exchanges in r²SCAN+rVV10 released this share of a whole cycle's measured heat, which includes the film's condensation: 72% for Al₂O₃. RPBE has no dispersion term, so can put a state that dispersion binds, as it does a large adsorbed molecule, far too high. The methods' agreement is therefore also counted without it."}, {"for": ["amorphous SiO₂ with 4.1 OH per nm²"], "about": "Plane-wave PAW DFT on slabs in the DFT code, with no zero-point terms. A learned potential proposed the structures, r²SCAN+rVV10 converged them, and any other method is a single point on those. This sort of step missed our check against measurements. Against 4 measured apparent activation energies, of silanes with silica's OH and of water with Al–CH₃, with zero-point terms added, r²SCAN+rVV10 was off by 0.27 eV on average (31% of their mean size), and too low in 2. On the same structures the error was 0.26 eV (30%) in HSE06-D3(BJ), 0.28 eV (33%) in rev-vdW-DF2, 0.48 eV (56%) in RPBE. Of 5 differences over 0.3 eV between those cases, r²SCAN+rVV10 had the right sign in 3, and was off by 0.45 eV (55%) on average. One reference was measured in supercritical CO₂, and one is our slope through two measured rates. No barrier of a metal precursor, or on a nitride, was checked. As a rough test of energies, one molecule's ligand exchanges in r²SCAN+rVV10 released this share of a whole cycle's measured heat, which includes the film's condensation: 72% for Al₂O₃. RPBE has no dispersion term, so can put a state that dispersion binds, as it does a large adsorbed molecule, far too high. The methods' agreement is therefore also counted without it. A value “on a cluster” is a hybrid's on the slab, corrected to the named method on a cluster that is cut from it, and so isn't independent of that hybrid's."}], "members": [{"member": "amorphous InGaZnO₄ with 6.9 OH per nm²", "note": "Only a part of the step has a saddle."}, {"member": "amorphous SiO₂ with 4.1 OH per nm²", "note": "Its own record lists a doubt. Its first exchange was kept to paired silanols, and so may be at another site than that exchange's own record has. Its path starts with a bond already parted, so its barrier may be only a later part's. It lies at whichever site of one amorphous patch its own search chose, so a difference from another member can be that of their sites.", "r²SCAN+rVV10": 0.68, "HSE06-D3(BJ)": 0.71, "rev-vdW-DF2": 0.64, "RPBE": 0.58, "ωB97M-V on a cluster": 0.77}, {"member": "hydroxylated α-Al₂O₃(0001), with 15.3 bridging OH per nm²", "r²SCAN+rVV10": 0.59, "HSE06-D3(BJ)": 0.74, "rev-vdW-DF2": 0.57, "RPBE": 1.05}], "agreement": {"margin": 0.03, "all methods but RPBE and ωB97M-V on a cluster": {"on_each_member's_sign": {"agree": 2, "disagree": 0}, "on_each_pair's_order": {"agree": 0, "disagree": 0, "too_close_to_tell": 1}}, "all methods": {"on_each_member's_sign": {"agree": 2, "disagree": 0}, "on_each_pair's_order": {"agree": 0, "disagree": 1}}, "HSE06-D3(BJ) against r²SCAN+rVV10": {"on_each_member's_sign": {"agree": 2, "disagree": 0}, "on_each_pair's_order": {"agree": 0, "disagree": 0, "too_close_to_tell": 1}, "mean_difference": 0.09, "mean_absolute_difference_as_percent_of_the_mean_size": 14.2, "mean_absolute_difference_in_changes_between_members_as_percent_of_their_mean_size": 133.3}, "rev-vdW-DF2 against r²SCAN+rVV10": {"on_each_member's_sign": {"agree": 2, "disagree": 0}, "on_each_pair's_order": {"agree": 1, "disagree": 0}, "mean_difference": -0.03, "mean_absolute_difference_as_percent_of_the_mean_size": 4.7, "mean_absolute_difference_in_changes_between_members_as_percent_of_their_mean_size": 22.2}, "RPBE against r²SCAN+rVV10": {"on_each_member's_sign": {"agree": 2, "disagree": 0}, "on_each_pair's_order": {"agree": 0, "disagree": 1}, "mean_difference": 0.18, "mean_absolute_difference_as_percent_of_the_mean_size": 44.1, "mean_absolute_difference_in_changes_between_members_as_percent_of_their_mean_size": 622.2}}}, {"quantity": "the largest rise on the whole way from the reactants to the products, any desorption included, in eV"}, {"quantity": "the reaction energy, in eV"}]}